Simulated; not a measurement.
{"formula": "Rb2MnTe2", "space_group": "Ibam", "property": "shifts of the vibrations at Γ with pressure", "method": {"name": "harmonic modes at Γ, from force constants by displacements in r²SCAN+rVV10, in cells with 2% less and more volume, with the shape and atoms relaxed, in the same magnetic order", "program": "The DFT code, with our own scripts for the modes and their slopes", "known_error": "We haven't tested a magnet's slopes against measurement, but in 14 insulators without moments, half of 62 measured slopes, all under 10 cm⁻¹ per GPa, were met within 0.4."}, "notes": ["A Grüneisen parameter is −d ln ν/d ln V, and a slope is that times the frequency over the bulk modulus, both at zero pressure and 0 K.", "Under 50 cm⁻¹ neither a Grüneisen parameter nor a slope counts as a value, since a small error in the forces can change them much.", "In our tests, two codes' Grüneisen parameters differed by up to 0.15 for lines above 170 cm⁻¹, and mostly by up to 0.4 for those from 90 to 150, and none under 90 was compared. For a line near 90 cm⁻¹ that pressure softens fast, they were −5.9 and −4.4.", "Polar modes are taken at their transverse frequencies.", "The values leave out spin–orbit coupling.", "The remaining notes are on the crystal's structure and ground state.", "Without a U, the gap in r²SCAN+rVV10 of a compound with moments on an open d shell can be several times too narrow.", "With spin–orbit coupling a gap in r²SCAN+rVV10 is usually too narrow, so it needn't be nearer the real one than the gap without.", "r²SCAN+rVV10 can choose the wrong magnetic order, or give one to a crystal that really has none."], "values": {"highest_mode_slope_cm-1_per_GPa": 8.4, "highest_mode_gruneisen_parameter": 0.84, "least_gruneisen_parameter_of_modes_from_50_cm-1": -0.2, "modes": [{"frequency_cm-1": 43, "symmetry": "B1g", "allowed_in": "Raman", "gruneisen_parameter": null, "slope_cm-1_per_GPa": null, "kinetic_energy_and_motion": "Te 88%"}, {"frequency_cm-1": 50, "symmetry": "Ag", "allowed_in": "Raman", "gruneisen_parameter": null, "slope_cm-1_per_GPa": null, "kinetic_energy_and_motion": "Te 57%, Rb 43%"}, {"frequency_cm-1": 56, "symmetry": "B3u", "allowed_in": "infrared", "gruneisen_parameter": 1.7, "slope_cm-1_per_GPa": 4.9, "kinetic_energy_and_motion": "Rb 75%, Te 18%"}, {"frequency_cm-1": 56, "symmetry": "B3g", "allowed_in": "Raman", "gruneisen_parameter": 0.3, "slope_cm-1_per_GPa": 1.0, "kinetic_energy_and_motion": "Rb 67%, Te 31%"}, {"frequency_cm-1": 58, "symmetry": "B1g", "allowed_in": "Raman", "gruneisen_parameter": 1.5, "slope_cm-1_per_GPa": 4.5, "kinetic_energy_and_motion": "Rb 80%, Te 16%"}, {"frequency_cm-1": 59, "symmetry": "B2u", "allowed_in": "infrared", "gruneisen_parameter": 0.7, "slope_cm-1_per_GPa": 2.2, "kinetic_energy_and_motion": "Rb 54%, Te 46%"}, {"frequency_cm-1": 65, "symmetry": "B2g", "allowed_in": "Raman", "gruneisen_parameter": -0.2, "slope_cm-1_per_GPa": -0.6, "kinetic_energy_and_motion": "Te 50%, Rb 43%"}, {"frequency_cm-1": 69, "symmetry": "Au", "allowed_in": "neither Raman nor infrared", "gruneisen_parameter": 1.0, "slope_cm-1_per_GPa": 3.7, "kinetic_energy_and_motion": "Rb 90%"}, {"frequency_cm-1": 70, "symmetry": "B3u", "allowed_in": "infrared", "gruneisen_parameter": 2.1, "slope_cm-1_per_GPa": 7.4, "kinetic_energy_and_motion": "Te 66%, Rb 34%"}, {"frequency_cm-1": 70, "symmetry": "B2u", "allowed_in": "infrared", "gruneisen_parameter": 2.5, "slope_cm-1_per_GPa": 9.1, "kinetic_energy_and_motion": "Te 53%, Rb 36%"}, {"frequency_cm-1": 71, "symmetry": "Ag", "allowed_in": "Raman", "gruneisen_parameter": 2.3, "slope_cm-1_per_GPa": 8.4, "kinetic_energy_and_motion": "Rb 81%, Te 19%"}, {"frequency_cm-1": 74, "symmetry": "B1g", "allowed_in": "Raman", "gruneisen_parameter": 2.4, "slope_cm-1_per_GPa": 9.0, "kinetic_energy_and_motion": "Rb 86%"}, {"frequency_cm-1": 80, "symmetry": "B1u", "allowed_in": "infrared", "gruneisen_parameter": 1.9, "slope_cm-1_per_GPa": 7.7, "kinetic_energy_and_motion": "Rb 64%, Te 28%"}, {"frequency_cm-1": 82, "symmetry": "B3g", "allowed_in": "Raman", "gruneisen_parameter": 1.3, "slope_cm-1_per_GPa": 5.4, "kinetic_energy_and_motion": "Te 49%, Rb 31%, Mn 20%"}, {"frequency_cm-1": 85, "symmetry": "B2g", "allowed_in": "Raman", "gruneisen_parameter": 1.6, "slope_cm-1_per_GPa": 7.0, "kinetic_energy_and_motion": "Rb 56%, Te 28%, Mn 16%"}, {"frequency_cm-1": 86, "symmetry": "Ag", "allowed_in": "Raman", "gruneisen_parameter": 2.0, "slope_cm-1_per_GPa": 9.0, "kinetic_energy_and_motion": "Rb 75%, Te 25%"}, {"frequency_cm-1": 90, "symmetry": "B3u", "allowed_in": "infrared", "gruneisen_parameter": 2.0, "slope_cm-1_per_GPa": 9.0, "kinetic_energy_and_motion": "Rb 55%, Te 40%"}, {"frequency_cm-1": 90, "symmetry": "B2u", "allowed_in": "infrared", "gruneisen_parameter": 1.9, "slope_cm-1_per_GPa": 8.8, "kinetic_energy_and_motion": "Rb 74%, Te 24%"}, {"frequency_cm-1": 91, "symmetry": "B1g", "allowed_in": "Raman", "gruneisen_parameter": 1.2, "slope_cm-1_per_GPa": 5.5, "kinetic_energy_and_motion": "Te 62%, Rb 21%, Mn 16%"}, {"frequency_cm-1": 115, "symmetry": "Au", "allowed_in": "neither Raman nor infrared", "gruneisen_parameter": 1.0, "slope_cm-1_per_GPa": 6.0, "kinetic_energy_and_motion": "Te 90%"}, {"frequency_cm-1": 128, "symmetry": "Ag", "allowed_in": "Raman", "gruneisen_parameter": 1.0, "slope_cm-1_per_GPa": 6.4, "kinetic_energy_and_motion": "Te 98%"}, {"frequency_cm-1": 161, "symmetry": "B3g", "allowed_in": "Raman", "gruneisen_parameter": 1.1, "slope_cm-1_per_GPa": 8.8, "kinetic_energy_and_motion": "Mn 78%, Te 20%; stretches Mn–Te"}, {"frequency_cm-1": 162, "symmetry": "B2g", "allowed_in": "Raman", "gruneisen_parameter": 1.1, "slope_cm-1_per_GPa": 9.6, "kinetic_energy_and_motion": "Mn 76%, Te 22%; stretches Mn–Te"}, {"frequency_cm-1": 175, "symmetry": "B1u", "allowed_in": "infrared", "gruneisen_parameter": 0.9, "slope_cm-1_per_GPa": 8.1, "kinetic_energy_and_motion": "Mn 81%, Te 19%; stretches Mn–Te"}, {"frequency_cm-1": 188, "symmetry": "B3u", "allowed_in": "infrared", "gruneisen_parameter": 0.78, "slope_cm-1_per_GPa": 7.5, "kinetic_energy_and_motion": "Mn 77%, Te 22%; stretches Mn–Te"}, {"frequency_cm-1": 192, "symmetry": "B2u", "allowed_in": "infrared", "gruneisen_parameter": 0.86, "slope_cm-1_per_GPa": 8.6, "kinetic_energy_and_motion": "Mn 76%, Te 24%; stretches Mn–Te"}, {"frequency_cm-1": 196, "symmetry": "B1g", "allowed_in": "Raman", "gruneisen_parameter": 0.84, "slope_cm-1_per_GPa": 8.4, "kinetic_energy_and_motion": "Mn 76%, Te 23%; stretches Mn–Te"}], "bulk_modulus_GPa": 19, "percent_change_of_axes_for_1_percent_of_volume": {"a": 0.38, "b": 0.34, "c": 0.28}}, "structure": {"cell": {"a": 7.63, "b": 14.612, "c": 6.951}, "sites": [["Rb", "8j", 0.173, 0.3558, 0], ["Mn", "4a", 0, 0, 0.25], ["Te", "8j", 0.1921, 0.105, 0]], "relaxed_in": "r²SCAN+rVV10", "starting_structure": "a measured one from the Crystallography Open Database"}, "ground_state": {"method": "r²SCAN+rVV10", "program": "dft", "energy_above_hull_meV_per_atom": 0, "magnetic_order": "antiferromagnetic"}, "notes_on_the_results": {"notes": ["A separate calculation of its harmonic spectrum, by frozen waves, found no imaginary mode at its own wavevectors."]}, "run_times": {"this_property": ["r²SCAN+rVV10 relaxation in a fixed cell, 6 runs (10 atoms, 120 k-points, spin-polarised): from 21 s (1 step) to 47 s (3 steps) on 16 vCPUs (AMD EPYC), summing to 3.4 min.", "r²SCAN+rVV10 finite-difference Γ-point phonons with their ground state, 3 runs (10 atoms, 48 k-points, spin-polarised): 3.2 to 4.7 min each on 16 vCPUs (Intel Xeon), summing to 11 min.", "Together these used 3.9 vCPU-hours."]}}